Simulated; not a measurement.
{"material": "amorphous SiO₂/largely crystalline HfO₂ with an oxide layer of Hg", "family": "dipole layers between amorphous silica and largely crystalline hafnia", "design": {"dopant": "Hg", "codopant": null, "share": 50}, "added_cations_1e14_per_cm2": {"Hg": 7.26}, "method": "Learned potentials made this structure. NEP89 quenched the two films, and PET-MAD relaxed them, and then, with every mass set to 25 u, melted the middle of the stack at 5000 K, held it at 3200 K for 4.5 ps, cooled it to 1400 K in 9 ps and then to 100 K, and relaxed it. r²SCAN at 500 eV (PAW, Γ point, dipole correction) then relaxed it for up to 12 steps, towards 0.12 eV/Å. Atoms tagged 0 stayed where the potentials put them, and those tagged 2 moved as one body. The undoped stacks' and crystalline oxides' values were calculated beforehand in the DFT code, with the same PAW files. A threshold shift is the vacuum step of a blank, which is the same stack with a layer of HfO₂, less this stack's.", "check_against_measurements": "This method missed its check: for six elements, differences between mean shifts were 0.32 V off, where 0.25 was allowed and predicting no change gives 0.44. That supports a large change's direction, and not its size. The other quantities are unchecked. No measured shift was compared for Hg.", "limits": "There is no silicon channel, gate metal or fixed charge, and the layer was put at the interface by hand. The potentials have no explicit long-range electrostatics. PET-MAD's energies favour large dipoles more than r²SCAN's do, so it probably exaggerates differences between layers. The slab's free faces can set its gap. The melt's height is fixed by an assumed volume for each oxide, which the added thickness mostly repeats.", "note": "This is one small glass. Its step scatters from glass to glass by 0.6 to 1.2 V, depending on the layer, so only the mean of many is a prediction. A state's shares are as the DFT code divides it among the atoms, and another division would give other shares.", "zero_of_the_shifts": "The blank only adds HfO₂ to HfO₂, which should shift nothing, yet its vacuum step lies 0.26 ± 0.05 V from that of the stack with no layer, for an unknown cause. So the zero of these shifts is unsure by about that much, and those from the blank were mostly more negative than the measured ones.", "left_out_of_the_mean_because": "the gap was under 0.2 eV", "r2SCAN": {"vacuum_step_hafnia_less_silica_eV": -1.224, "slab_gap_eV": 0.031, "highest_filled_state_shares": {"Si": 0.0, "O": 0.89, "Hf": 0.03, "Hg": 0.08}, "lowest_empty_state_shares": {"Si": 0.01, "O": 0.87, "Hf": 0.02, "Hg": 0.11}, "threshold_shift_V": -0.381, "largest_force_left_eV_per_angstrom": 0.105, "dopants": {"Hg": {"effective_coordination_number": 1.91, "oxygen_bond_angstrom": 2.073, "share_of_its_oxygens_on_Si": 0.54, "share_of_its_oxygens_on_Hf": 0.38}}, "Si_O_Si_bridges": 43, "oxygens_on_one_Si": 10, "O_O_bonds": 0}, "structure_from_the_learned_potentials": {"cell_angstrom": [10.5, 10.5, 29.0], "elements": "Si Si O O Si O O Si O Si Si Si O O O O Si Si O O O O Si O O O O O Si O Si O O O O O Si O Si O Si O O O O O O O O O Si O Si Si Si Si O Si O O O O O Si Si O O O O O O Si O Hf O Hf O O O O O O O O O Hf O Hf Hf O O O O O O Hf Hf O Hf Hf O O O O O O Hf Hf O Hf Hf Hf O O Hf O Hf O O Hf O Hf O O Hf Hf O Hf O O O O O O Hf O O O O Hf O Hf O O Hg O O O O Hg Hg O O Hg O Hg O Hg Hg Hg", "tags": "0110000100011010001011010101101001010110101110000001011100011110110101012221211111212112122112121111211222211121222122222222121122211122112211111111111111111111", "positions_angstrom": [[4.136, 7.156, 6.29], [4.572, 10.367, 12.196], [2.952, 3.746, 14.564], [8.192, 3.64, 8.608], [0.783, 10.255, 5.942], [3.46, 0.611, 8.974], [5.888, 6.121, 8.509], [4.066, 7.306, 12.032], [10.328, 5.417, 7.887], [1.398, 2.364, 6.436], [1.23, 7.497, 5.861], [3.906, 9.4, 16.927], [8.424, 6.787, 11.28], [1.045, 3.868, 6.012], [2.595, 2.667, 10.022], [9.166, 0.664, 8.807], [3.33, 0.616, 7.367], [4.938, 7.411, 8.905], [4.787, 6.204, 12.974], [4.761, 0.127, 6.827], [7.54, 1.782, 10.429], [7.101, 0.792, 15.272], [5.347, 4.935, 7.487], [3.2, 0.541, 11.631], [4.253, 4.158, 8.396], [4.344, 8.811, 12.572], [7.31, 9.97, 7.043], [1.322, 6.603, 9.802], [9.143, 5.471, 11.964], [4.71, 5.647, 6.171], [8.468, 3.077, 10.112], [0.608, 2.029, 7.817], [0.932, 1.259, 5.307], [1.076, 0.554, 10.025], [3.703, 7.352, 7.849], [2.865, 4.943, 10.762], [5.804, 9.42, 7.111], [4.981, 3.465, 10.92], [9.076, 8.238, 10.798], [8.168, 1.87, 6.662], [0.018, 1.457, 9.207], [9.794, 10.191, 6.538], [5.69, 0.032, 11.041], [5.097, 0.599, 13.546], [10.012, 8.635, 12.057], [0.265, 6.257, 5.418], [1.03, 7.616, 7.49], [5.348, 8.243, 6.043], [2.071, 10.156, 6.96], [5.714, 8.797, 8.615], [7.937, 3.423, 7.035], [10.038, 2.646, 10.17], [8.584, 0.428, 7.285], [2.6, 1.075, 10.234], [3.75, 3.827, 9.958], [1.686, 5.946, 11.205], [6.418, 3.913, 6.858], [10.377, 4.962, 6.325], [2.784, 7.264, 5.433], [4.515, 7.311, 10.455], [0.285, 5.408, 11.855], [8.387, 4.247, 11.203], [7.608, 0.609, 12.734], [0.256, 6.779, 8.656], [6.571, 1.349, 13.83], [8.008, 9.483, 10.623], [2.973, 2.084, 6.737], [9.636, 7.794, 9.307], [0.846, 8.879, 5.091], [7.488, 7.423, 20.217], [8.918, 4.305, 6.08], [7.279, 0.349, 11.154], [3.63, 0.362, 23.845], [10.25, 7.36, 22.382], [6.116, 2.11, 22.081], [8.708, 5.678, 19.797], [6.114, 5.61, 22.089], [4.727, 7.349, 20.319], [7.532, 3.906, 19.854], [7.364, 5.854, 18.236], [7.214, 9.071, 18.19], [2.42, 9.394, 17.639], [0.864, 9.108, 22.089], [2.076, 5.389, 18.108], [0.862, 5.611, 22.095], [0.829, 7.219, 18.056], [2.199, 3.834, 20.046], [2.337, 2.111, 23.473], [6.08, 0.308, 18.497], [8.878, 3.859, 23.85], [8.839, 2.116, 21.886], [4.323, 8.426, 15.722], [10.032, 0.316, 20.204], [3.592, 2.117, 21.889], [7.529, 0.277, 20.036], [10.249, 3.86, 22.378], [3.321, 2.195, 19.72], [0.383, 0.368, 16.328], [0.708, 3.831, 18.438], [8.539, 2.071, 19.781], [6.114, 9.109, 22.086], [10.039, 5.687, 18.287], [10.012, 3.891, 20.212], [3.59, 9.108, 21.893], [3.628, 3.86, 23.848], [8.836, 5.609, 21.893], [2.336, 5.609, 23.478], [3.286, 9.105, 19.803], [4.692, 8.823, 18.316], [8.764, 9.087, 19.762], [2.336, 9.108, 23.477], [0.733, 0.428, 18.298], [8.878, 0.363, 23.84], [8.877, 7.36, 23.852], [7.585, 9.108, 23.474], [2.24, 7.424, 19.613], [10.253, 0.36, 22.373], [6.437, 3.859, 23.899], [3.587, 5.609, 21.892], [7.587, 2.111, 23.47], [3.627, 7.359, 23.846], [5.002, 0.361, 22.375], [6.439, 0.362, 23.899], [1.187, 3.858, 23.905], [3.375, 5.536, 19.705], [7.585, 5.609, 23.476], [0.223, 3.858, 16.403], [6.174, 4.016, 18.314], [1.19, 0.361, 23.9], [1.187, 7.362, 23.909], [6.437, 7.36, 23.902], [4.662, 0.328, 16.908], [4.786, 0.411, 20.087], [2.231, 0.31, 19.868], [4.999, 3.86, 22.374], [8.839, 9.106, 21.891], [4.745, 3.862, 20.261], [4.845, 5.676, 18.321], [0.865, 2.112, 22.086], [5.0, 7.358, 22.376], [4.539, 2.66, 18.104], [6.124, 7.325, 18.786], [10.229, 9.001, 18.305], [1.053, 7.086, 16.129], [6.286, 8.602, 14.97], [9.998, 7.352, 20.293], [7.076, 2.003, 18.266], [6.705, 4.061, 16.391], [2.462, 6.996, 12.166], [8.716, 4.006, 16.207], [9.049, 0.655, 15.77], [8.694, 5.42, 13.531], [9.892, 2.056, 18.329], [6.67, 5.612, 13.403], [1.948, 2.151, 18.14], [3.743, 2.91, 16.25], [6.386, 2.91, 13.652], [8.592, 8.535, 13.679], [1.865, 5.429, 15.313], [4.252, 3.549, 12.897]]}, "structure_after_r2SCAN": {"cell_angstrom": [10.5, 10.5, 29.0], "elements": "Si Si O O Si O O Si O Si Si Si O O O O Si Si O O O O Si O O O O O Si O Si O O O O O Si O Si O Si O O O O O O O O O Si O Si Si Si Si O Si O O O O O Si Si O O O O O O Si O Hf O Hf O O O O O O O O O Hf O Hf Hf O O O O O O Hf Hf O Hf Hf O O O O O O Hf Hf O Hf Hf Hf O O Hf O Hf O O Hf O Hf O O Hf Hf O Hf O O O O O O Hf O O O O Hf O Hf O O Hg O O O O Hg Hg O O Hg O Hg O Hg Hg Hg", "tags": "0110000100011010001011010101101001010110101110000001011100011110110101012221211111212112122112121111211222211121222122222222121122211122112211111111111111111111", "positions_angstrom": [[4.136, 7.156, 6.29], [4.601, 10.406, 12.194], [3.105, 3.979, 14.372], [8.192, 3.64, 8.608], [0.783, 10.255, 5.942], [3.46, 0.611, 8.974], [5.888, 6.121, 8.509], [4.08, 7.341, 12.021], [10.328, 5.417, 7.887], [1.398, 2.364, 6.436], [1.23, 7.497, 5.861], [4.152, 9.584, 16.509], [8.465, 6.84, 11.321], [1.045, 3.868, 6.012], [2.59, 2.682, 10.005], [9.166, 0.664, 8.807], [3.33, 0.616, 7.367], [4.938, 7.411, 8.905], [4.835, 6.271, 12.977], [4.761, 0.127, 6.827], [7.581, 1.816, 10.483], [7.233, 0.797, 15.389], [5.347, 4.935, 7.487], [3.256, 0.625, 11.63], [4.253, 4.158, 8.396], [4.318, 8.858, 12.506], [7.31, 9.97, 7.043], [1.344, 6.609, 9.789], [9.173, 5.492, 11.94], [4.71, 5.647, 6.171], [8.495, 3.101, 10.107], [0.608, 2.029, 7.817], [0.932, 1.259, 5.307], [1.079, 0.566, 10.04], [3.703, 7.352, 7.849], [2.898, 4.953, 10.749], [5.804, 9.42, 7.111], [5.023, 3.448, 10.83], [9.164, 8.261, 10.814], [8.168, 1.87, 6.662], [0.021, 1.458, 9.205], [9.794, 10.191, 6.538], [5.77, 0.053, 11.092], [5.135, 0.602, 13.569], [10.228, 8.573, 11.992], [0.265, 6.257, 5.418], [1.03, 7.616, 7.49], [5.348, 8.243, 6.043], [2.071, 10.156, 6.96], [5.714, 8.797, 8.615], [7.937, 3.423, 7.035], [10.058, 2.662, 10.164], [8.584, 0.428, 7.285], [2.603, 1.091, 10.228], [3.744, 3.826, 9.918], [1.708, 5.955, 11.186], [6.418, 3.913, 6.858], [10.377, 4.962, 6.325], [2.784, 7.264, 5.433], [4.51, 7.301, 10.45], [0.311, 5.397, 11.826], [8.393, 4.287, 11.186], [7.621, 0.75, 12.83], [0.256, 6.779, 8.656], [6.566, 1.34, 13.972], [8.129, 9.549, 10.772], [2.973, 2.084, 6.737], [9.643, 7.798, 9.309], [0.846, 8.879, 5.091], [7.948, 7.691, 19.692], [8.918, 4.305, 6.08], [7.344, 0.404, 11.242], [4.128, 0.64, 23.388], [10.748, 7.638, 21.925], [6.614, 2.388, 21.625], [9.145, 5.937, 19.363], [6.612, 5.887, 21.632], [5.209, 7.62, 19.85], [7.978, 4.177, 19.5], [7.754, 6.057, 17.797], [7.555, 9.356, 17.694], [2.686, 9.58, 17.267], [1.363, 9.386, 21.632], [2.472, 5.737, 17.715], [1.361, 5.889, 21.638], [1.194, 7.531, 17.835], [2.701, 4.101, 19.578], [2.835, 2.389, 23.017], [6.475, 0.677, 17.86], [9.377, 4.137, 23.393], [9.338, 2.393, 21.429], [4.498, 8.57, 15.322], [10.461, 0.615, 19.729], [4.09, 2.395, 21.433], [7.935, 0.581, 19.471], [10.748, 4.138, 21.922], [3.793, 2.404, 19.293], [0.703, 0.704, 15.907], [1.184, 4.113, 18.096], [8.993, 2.345, 19.349], [6.613, 9.387, 21.63], [10.446, 5.909, 17.845], [10.487, 4.175, 19.78], [4.089, 9.386, 21.436], [4.126, 4.138, 23.391], [9.335, 5.887, 21.436], [2.834, 5.887, 23.022], [3.753, 9.398, 19.402], [5.027, 9.023, 17.827], [9.118, 9.394, 19.305], [2.834, 9.386, 23.02], [1.141, 0.702, 17.914], [9.377, 0.64, 23.383], [9.375, 7.638, 23.395], [8.083, 9.386, 23.018], [2.682, 7.708, 19.283], [10.751, 0.638, 21.916], [6.936, 4.137, 23.443], [4.085, 5.887, 21.435], [8.085, 2.389, 23.013], [4.125, 7.637, 23.39], [5.501, 0.638, 21.918], [6.938, 0.64, 23.443], [1.686, 4.136, 23.449], [3.827, 5.848, 19.274], [8.083, 5.886, 23.02], [0.67, 4.13, 15.964], [6.575, 4.257, 18.048], [1.688, 0.639, 23.443], [1.685, 7.64, 23.452], [6.935, 7.638, 23.445], [4.816, 0.553, 16.476], [5.235, 0.67, 19.555], [2.66, 0.583, 19.452], [5.497, 4.138, 21.918], [9.337, 9.384, 21.435], [5.252, 4.15, 19.765], [5.248, 5.935, 17.842], [1.363, 2.39, 21.63], [5.498, 7.636, 21.919], [5.077, 2.768, 17.685], [6.527, 7.604, 18.294], [10.562, 9.317, 17.849], [1.294, 7.383, 15.798], [6.557, 8.543, 14.811], [10.484, 7.614, 19.765], [7.562, 2.364, 17.79], [7.192, 4.468, 15.948], [2.484, 6.975, 12.183], [9.186, 4.312, 15.833], [9.278, 0.764, 15.571], [8.762, 5.44, 13.515], [10.353, 2.385, 17.894], [6.713, 5.681, 13.492], [2.394, 2.403, 17.718], [4.083, 3.068, 15.912], [6.268, 2.918, 14.019], [8.921, 8.52, 13.686], [2.19, 5.768, 15.033], [4.297, 3.665, 12.724]]}, "run_times": ["melt and quench of 2 cells with the learned potential PET-MAD, 64 runs (160 atoms): 2,447 to 7,797 s each on 4 vCPUs (AMD EPYC, Intel Xeon).", "r²SCAN relaxation, 121 runs (160 atoms): 114 to 1,939 s each on 16 vCPUs (AMD EPYC, Intel Xeon).", "HSE06 single point, 3 runs (160 atoms): 553 to 1,151 s each on 16 vCPUs (AMD EPYC, Intel Xeon)."]}